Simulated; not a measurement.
{"formula": "RbNaLiBr3", "space_group": "C2/m", "property": "relaxed structure and formation energy", "method": {"name": "r²SCAN+rVV10", "program": "dft"}, "notes": ["A learned potential took the relaxation's first steps, and DFT finished it. No distortion of lower symmetry was looked for, except any that an order of spins or orbitals brings, so the crystal may be unstable against one.", "The hull is built from a list of measured and predicted phases of these elements, in the same method. Most of those were relaxed by a learned potential and then loosely by DFT, which in a few left the potential's cell as it was.", "A label such as Br1 counts that element's sites, in the structure's order.", "The formation energy is relative to bcc Rb, bcc Na, bcc Li and solid Br₂.", "Our list of phases has no other structure of this formula, so none was compared.", "The gap of a halide in r²SCAN+rVV10 is typically 25 to 35% too narrow, by our tests."], "structure": {"cell": {"a": 19.929, "b": 4.395, "c": 8.294, "beta": 101.35}, "sites": [["Rb", "4i", 0.1409, 0, 0.4434], ["Na", "4i", 0.1687, 0, 0.9537], ["Li", "4i", 0.4785, 0, 0.1595], ["Br", "4i", 0.0389, 0, 0.7204], ["Br", "4i", 0.2814, 0, 0.2425], ["Br", "4i", 0.398, 0, 0.8806]], "relaxed_in": "r²SCAN+rVV10", "before_relaxation": {"source": "a calculated one from the Alexandria database", "space_group": "C2/m", "cell": {"a": 20.641, "b": 4.509, "c": 8.376, "beta": 101.5}, "sites": [["Rb", "4i", 0.1419, 0, 0.4443], ["Na", "4i", 0.1692, 0, 0.9527], ["Li", "4i", 0.4786, 0, 0.1612], ["Br", "4i", 0.0402, 0, 0.7205], ["Br", "4i", 0.2803, 0, 0.2409], ["Br", "4i", 0.401, 0, 0.8803]]}}, "values": {"formation_energy_eV_per_atom": -1.807, "energy_above_hull_meV_per_atom": 36, "cohesive_energy_eV_per_atom": 3.15, "band_gap_eV": 4.73, "gap_is_direct": true, "least_direct_gap_eV": 4.73, "density_g_per_cm3": 3.31, "volume_Å3_per_atom": 29.68, "magnetic_order": "none", "dimensions_of_bonding": 3, "is_polar": false, "nearest_neighbours_Å": {"Li–Br": 2.46, "Na–Br": 2.91, "Rb–Br": 3.35}, "neighbours": {"Rb": "7 Br at 3.35 to 3.57 Å", "Na": "6 Br at 2.91 to 3.03 Å [NaBr₆ octahedron, angles 84 to 99°]", "Li": "4 Br (2 at 2.46, 1 at 2.54 and 1 at 2.55 Å) [LiBr₄ tetrahedron, angles 105 to 126°]", "Br1": "2 Li at 2.46 Å (126° apart), 1 Na at 2.91 Å and 2 Rb at 3.35 and 3.57 Å", "Br2": "3 Na (1 at 2.94 and 2 at 3.02 Å) and 3 Rb at 3.53 Å", "Br3": "2 Li at 2.54 and 2.55 Å (70° apart), 2 Na at 3.03 Å and 2 Rb at 3.44 Å"}, "shortest_distances_of_other_pairs_Å": {"Li–Li": 2.94, "Na–Li": 3.64, "Na–Na": 3.87}, "lowest_mixture_of_other_formulas": [{"formula": "Rb2LiBr3", "space_group": "Pnma", "share_of_atoms": 0.5, "formation_energy_eV_per_atom": -1.908, "structure_is_from": "Alexandria"}, {"formula": "NaBr", "space_group": "Fm-3m", "share_of_atoms": 0.333, "formation_energy_eV_per_atom": -1.8, "structure_is_from": "the Materials Project"}, {"formula": "LiBr", "space_group": "Fm-3m", "share_of_atoms": 0.167, "formation_energy_eV_per_atom": -1.736, "structure_is_from": "the Materials Project"}], "energy_above_that_mixture_meV_per_atom": 36}, "notes_on_the_results": {"notes": ["Through its 6 Br, Na shares edges with 4 Na and 2 Li, and corners with 2 Li. Through its 4 Br, Li shares edges with 2 Na and 1 Li, and corners with 2 Na and 2 Li (Li–Br–Li 126°). That count leaves out Rb.", "No moments survive from a start with parallel spins.", "The band gap is direct, at Γ. The valence bands are as high at a point near k = (0.5, 0.3, 0.33), to within 0.01 eV. Here k is in the reciprocal axes of the conventional cell."], "on_the_method": {"known_error": "On compounds with a large volume per atom in our tests, it missed measured formation enthalpies by 0.06 eV per atom and volumes by 1.7% on average. Its competing phases and elements may have used any of our builds. Put on one zero, their energies agreed within 0.13 meV per atom in nine of ten, but about one magnetic run in fifty ended in another state."}}, "run_times": {"relaxation_and_ground_state": ["The learned potential PET-MAD, first guess at the structure, which DFT may not use (12 atoms): 13 s on 4 vCPUs (AMD EPYC).", "r²SCAN+rVV10 single point (12 atoms, 30 k-points, spin-polarised): 34 s on 4 vCPUs (Intel Xeon).", "r²SCAN+rVV10 single point (12 atoms, 120 k-points): 7 s on 16 vCPUs (AMD EPYC).", "r²SCAN+rVV10 relaxation (12 atoms, 30 k-points, 5 steps): 10 s on 16 vCPUs (Intel Xeon).", "r²SCAN+rVV10 single point with band energies (12 atoms, 36 k-points, bands at 77 k-points): 15 s on 16 vCPUs (Intel Xeon).", "r²SCAN+rVV10 single point with band energies (12 atoms, 36 k-points, bands at 14 k-points): 11 s on 4 vCPUs (Intel Xeon).", "Together these used 12 vCPU-minutes."]}}